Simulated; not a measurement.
{"material": "amorphous Ag₂₅Sb₁₄Ge₉Te₅₂", "nominal_atomic_percent": {"Ag": 25.0, "Ge": 9.0, "Sb": 14.0, "Te": 52.0}, "how_its_cells_were_made": "The learned potential PET-MAD-S 1.6 cooled 6 melts of about 100 atoms (starting temperature 1100 K) at 8.4 to 8.9 K/ps, under 1 GPa and with its pressure corrected to DFT's, to 45% of their starting temperature, and then to 300 K in a few ps. VASP, in r²SCAN+rVV10 without spin, then relaxed each glass's atoms and volume at 0 K. The melts were cooled under a load, which was chosen to bring six trial glasses near their measured densities. So fast a quench leaves more disorder than a real glass has, and the composition may really crystallise or unmix.", "cell": "Number 4 of 6. One cell's values scatter about the glass's.", "atoms_in_the_cell": {"Ag": 26, "Ge": 9, "Sb": 14, "Te": 53}, "structure": {"method": "A learned potential's quench, last relaxed in r²SCAN+rVV10 by our DFT code.", "cubic_cell_side_angstrom": 14.444, "positions_angstrom": {"Ag": [[1.43, 8.54, 11.08], [3.89, 7.64, 12.49], [12.17, 0.76, 9.21], [1.06, 9.22, 1.6], [6.06, 8.43, 2.15], [14.15, 1.31, 13.37], [4.12, 4.8, 12.87], [3.51, 10.73, 13.5], [11.47, 6.49, 8.48], [0.23, 0.84, 7.83], [2.37, 2.71, 8.17], [12.83, 12.33, 3.32], [9.85, 8.09, 4.76], [1.45, 11.48, 11.13], [11.8, 5.25, 2.96], [3.54, 9.34, 3.47], [9.4, 3.46, 3.84], [6.55, 3.25, 13.07], [13.27, 8.25, 12.32], [1.69, 14.23, 10.48], [11.44, 3.01, 10.75], [7.4, 9.36, 10.35], [5.84, 8.95, 7.93], [0.0, 0.41, 3.69], [7.11, 13.02, 12.87], [7.64, 7.16, 6.38]], "Ge": [[2.12, 8.43, 7.12], [6.32, 1.07, 9.64], [11.92, 10.63, 9.54], [9.38, 11.12, 1.41], [7.69, 5.31, 1.14], [4.03, 5.38, 7.05], [11.23, 0.43, 5.61], [12.96, 11.94, 13.98], [6.3, 1.85, 2.19]], "Sb": [[1.62, 5.99, 0.73], [13.61, 8.87, 5.86], [0.42, 4.53, 5.6], [8.4, 11.89, 3.81], [1.81, 11.53, 7.28], [9.78, 6.83, 11.81], [11.22, 13.15, 12.24], [2.45, 12.72, 1.47], [7.74, 1.95, 7.5], [6.24, 4.97, 8.69], [3.32, 2.84, 1.91], [5.25, 12.97, 9.45], [9.81, 10.86, 7.8], [13.74, 7.1, 1.97]], "Te": [[10.99, 9.89, 11.87], [5.68, 14.08, 0.7], [9.15, 8.15, 8.42], [7.69, 1.08, 11.83], [1.62, 5.97, 12.24], [12.0, 6.55, 5.6], [13.41, 8.59, 8.74], [3.98, 11.49, 5.37], [11.41, 3.04, 5.71], [5.94, 11.85, 2.36], [7.73, 0.75, 4.16], [1.13, 11.19, 3.5], [13.53, 13.7, 6.0], [9.47, 13.37, 0.12], [3.1, 3.39, 5.53], [2.78, 14.15, 7.89], [9.68, 6.79, 2.05], [2.8, 0.4, 3.34], [8.64, 2.87, 1.15], [11.31, 10.59, 5.37], [14.32, 13.83, 0.86], [3.7, 8.57, 0.72], [7.96, 12.1, 10.29], [5.64, 0.74, 6.02], [11.9, 10.35, 1.42], [13.48, 3.07, 3.37], [13.5, 12.72, 10.01], [5.46, 7.29, 10.16], [14.06, 3.0, 9.29], [7.19, 4.81, 5.06], [1.29, 6.68, 3.97], [3.61, 13.09, 12.11], [3.94, 2.13, 13.71], [6.3, 11.53, 7.03], [12.4, 5.83, 11.26], [5.74, 5.59, 2.83], [4.41, 7.72, 5.83], [8.08, 9.13, 0.17], [6.29, 10.36, 12.78], [3.09, 9.97, 9.28], [6.65, 6.08, 13.3], [4.52, 3.05, 9.95], [0.45, 10.2, 13.41], [10.14, 3.99, 8.51], [11.34, 6.06, 14.1], [0.63, 3.23, 0.92], [7.41, 9.25, 4.37], [9.84, 14.31, 7.83], [1.74, 6.0, 8.28], [8.62, 4.32, 10.92], [11.49, 1.48, 12.92], [1.31, 2.28, 11.48], [10.75, 14.26, 3.1]]}}, "density": {"method": "The volume that VASP's r²SCAN+rVV10 gave after the learned potential's quench.", "known_error": "It was about 4% under the measured density in 32 chalcogenide glasses and films.", "g_per_cm3": 6.57}, "thermal_conductivity": {"method": "Calculated by the harmonic theory of Allen and Feldman, in r²SCAN+rVV10 without spin, by our plane-wave PAW DFT code. That relaxed the cell's atoms again at its volume, to 0.003 eV/Å, and found its force constants by perturbation theory, at 420 eV and Γ. They were interpolated to 4×4×4 wavevectors. The long-ranged forces of the Born charges are left out in this cell, where the filled and empty levels at that k-point, which may be a defect's, lie within 0.5 eV, and the levels there are smeared by 0.05 eV. A mode's diffusivity sums its couplings to the others by the heat flux, and we gave that sum's delta function a Gaussian's standard deviation of 0.27 meV, which is four spacings of the lower half of the modes. The modes have Bose–Einstein statistics, and the structure is frozen at every temperature. Anharmonicity, the long free paths of sound waves, any electrons' heat and a film's interfaces are left out.", "known_error": "It usually reads low, and it failed its check on changes. For about 35 chalcogenide glasses and films at room temperature, it gave a median of about 0.75 of the measured value, and 0.6 to 1.15 for eight in ten. Most bulk selenides read about 0.7, as did Ge₂Sb₂Te₅, the best-measured film, while one laboratory's films and two Te-rich glasses mostly read high. It followed the changes among bulk Ge–Ga–Se glasses, but among like tellurides it did worse than assuming none. Other temperatures are unchecked, and many such glasses soften or crystallise below 600 K.", "at_300_k_w_per_m_k": 0.164, "along_x_y_and_z_at_300_k_w_per_m_k": [0.156, 0.17, 0.165], "by_temperature_w_per_m_k": {"100 K": 0.154, "150 K": 0.16, "200 K": 0.162, "250 K": 0.163, "300 K": 0.164, "400 K": 0.164, "500 K": 0.164, "600 K": 0.165}}, "run_times": ["r²SCAN+rVV10 relaxation, perturbation theory and Allen–Feldman sums in our DFT code (102 atoms): 4,054 s on 16 vCPUs (AMD EPYC)."]}